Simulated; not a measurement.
{"material": "amorphous SiO₂/largely crystalline HfO₂ with an oxide layer of 50% Gd and 50% Yb", "family": "dipole layers between amorphous silica and largely crystalline hafnia", "design": {"dopant": "Gd", "codopant": "Yb", "share": 50}, "added_cations_1e14_per_cm2": {"Gd": 3.63, "Yb": 3.63}, "method": "Learned potentials made this structure. NEP89 quenched the two films, and PET-MAD relaxed them, and then, with every mass set to 25 u, melted the middle of the stack at 5000 K, held it at 3200 K for 4.5 ps, cooled it to 1400 K in 9 ps and then to 100 K, and relaxed it. r²SCAN in VASP at 420 eV (PAW, Γ point, dipole correction) then relaxed it for up to 12 steps, towards 0.12 eV/Å. Atoms tagged 0 stayed where the potentials put them, and those tagged 2 moved as one body. A threshold shift is the vacuum step of a blank, which is the same stack with a layer of HfO₂, less this stack's. The learned potential is poor for open 4f shells, so it melted Y in place of Gd, and only the DFT relaxation tells the two apart. There Gd is trivalent, with its 4f electrons held in the core, so their levels are left out of the gap. The learned potential is poor for open 4f shells, so it melted Lu in place of Yb, and only the DFT relaxation tells the two apart. There Yb is trivalent, with its 4f electrons held in the core, so their levels are left out of the gap. Our DFT code has no PAW file of Eu, Gd or Yb with 4f in the core, so VASP calculated these cells. The undoped ones are our DFT code's.", "check_against_measurements": "This method missed its check: for six elements, differences between mean shifts were 0.32 V off, where 0.25 was allowed and predicting no change gives 0.44. That supports a large change's direction, and not its size. The other quantities are unchecked. Measured with Gd alone, in other stacks: about −0.35 V from a cap of unknown dose, though +0.11 V without the gate's silicon overlayer (Caraveo-Frescas et al., Applied Physics Letters, 2012). No measured shift was compared for Yb.", "limits": "There is no silicon channel, gate metal or fixed charge, and the layer was put at the interface by hand. The potentials have no explicit long-range electrostatics. PET-MAD's energies favour large dipoles more than r²SCAN's do, so it probably exaggerates differences between layers. The slab's free faces can set its gap. The melt's height is fixed by an assumed volume for each oxide, which the added thickness mostly repeats.", "note": "This is one small glass. Its step scatters from glass to glass by 0.6 to 1.2 V, depending on the layer, so only the mean of many is a prediction. A state's shares are of its weight inside VASP's PAW spheres, and another division would give other shares.", "zero_of_the_shifts": "The blank only adds HfO₂ to HfO₂, which should shift nothing, yet its vacuum step lies 0.26 ± 0.05 V from that of the stack with no layer, for an unknown cause. So the zero of these shifts is unsure by about that much, and those from the blank were mostly more negative than the measured ones.", "threshold_shift_of_all_cells_V": {"mean": -0.424, "standard_error": 0.083, "cells": 128, "mean_from_the_stack_with_no_layer": -0.159}, "r2SCAN": {"vacuum_step_hafnia_less_silica_eV": -2.53, "slab_gap_eV": 3.648, "highest_filled_state_shares": {"Si": 0.0, "O": 0.95, "Hf": 0.0, "Yb": 0.05, "Gd": 0.0}, "lowest_empty_state_shares": {"Si": 0.0, "O": 0.14, "Hf": 0.85, "Yb": 0.01, "Gd": 0.0}, "threshold_shift_V": 1.112, "largest_force_left_eV_per_angstrom": 0.175, "dopants": {"Gd": {"effective_coordination_number": 4.65, "oxygen_bond_angstrom": 2.255, "share_of_its_oxygens_on_Si": 0.59, "share_of_its_oxygens_on_Hf": 0.47}, "Yb": {"effective_coordination_number": 5.7, "oxygen_bond_angstrom": 2.259, "share_of_its_oxygens_on_Si": 0.48, "share_of_its_oxygens_on_Hf": 0.52}}, "Si_O_Si_bridges": 39, "oxygens_on_one_Si": 18, "O_O_bonds": 0}, "structure_from_the_learned_potentials": {"cell_angstrom": [10.5, 10.5, 29.0], "elements": "Si O O Si Si Si Si O O Si Si O Si O O O O O O Si O O Si O O O O Si O Si O Si O O O O O O Si O O O Si O Si O Si Si O Si O Si Si O O Si O O O O O O O Si O Si O O O O O O O O O Hf Hf Hf O O O Hf O Hf O Hf O Hf Hf Hf O O O Hf O O Hf Hf O O Hf Hf O O O Hf O O Hf O O Hf O O O O O Hf Hf O O Hf O O Hf O O Hf Hf O O O O O O O O O O O Hf O O O Yb O Gd O O O Yb O O Yb O O Gd Yb O O O O Gd Gd", "tags": "00011000001101010111011001100101111101110100111110001101111001001010101012121222221222212211211211212121112211121121212211221222211121121121112211111111111111111111", "positions_angstrom": [[0.76, 0.581, 5.802], [4.452, 4.374, 7.968], [8.65, 3.185, 6.691], [4.016, 4.416, 11.913], [9.444, 3.622, 10.348], [4.683, 7.5, 6.501], [5.706, 1.906, 5.894], [0.191, 9.733, 6.509], [2.17, 0.05, 5.15], [8.631, 1.666, 6.102], [3.109, 7.204, 11.499], [2.381, 7.019, 10.027], [9.533, 9.768, 7.651], [5.299, 7.244, 13.997], [4.379, 6.017, 5.889], [2.133, 6.505, 18.038], [1.183, 1.844, 6.727], [9.443, 1.95, 10.224], [7.155, 7.124, 9.19], [0.047, 0.348, 14.941], [5.341, 3.475, 5.63], [5.544, 10.087, 9.305], [7.117, 5.1, 11.987], [3.704, 10.429, 7.405], [3.813, 7.754, 7.857], [9.849, 1.008, 13.634], [0.741, 0.107, 11.287], [9.352, 4.511, 7.295], [2.787, 3.875, 5.991], [1.155, 5.597, 15.13], [4.206, 8.718, 5.511], [6.756, 7.607, 13.446], [10.193, 10.039, 9.086], [6.798, 9.122, 12.845], [1.62, 0.241, 14.513], [3.96, 1.183, 14.629], [7.197, 1.58, 5.352], [3.285, 5.841, 12.358], [3.574, 3.416, 9.021], [7.573, 4.834, 13.49], [8.646, 0.603, 7.344], [3.495, 4.147, 10.438], [1.56, 3.396, 6.939], [2.054, 3.38, 8.484], [3.415, 8.138, 9.366], [2.097, 6.86, 15.415], [2.238, 9.965, 11.349], [2.899, 0.206, 15.511], [3.189, 0.566, 12.098], [7.62, 7.162, 7.65], [9.89, 1.242, 5.109], [4.726, 0.668, 8.435], [4.165, 1.536, 12.967], [3.596, 3.127, 12.875], [8.622, 8.436, 7.647], [9.821, 0.352, 10.437], [7.57, 0.819, 15.221], [4.0, 1.868, 9.311], [8.011, 4.241, 10.938], [9.582, 4.357, 8.891], [0.354, 4.46, 6.66], [8.478, 10.191, 11.074], [4.675, 0.869, 5.175], [4.265, 4.461, 6.344], [4.498, 7.816, 10.675], [3.661, 10.243, 5.779], [2.762, 9.584, 9.82], [8.454, 5.859, 7.066], [2.416, 8.522, 12.191], [5.608, 1.663, 7.512], [5.591, 4.602, 11.849], [6.298, 7.531, 6.763], [4.758, 4.971, 20.03], [6.519, 1.561, 23.889], [7.905, 8.82, 18.969], [5.081, 1.56, 22.363], [6.267, 1.541, 18.828], [10.336, 5.055, 22.359], [6.193, 10.308, 22.076], [8.964, 5.054, 23.827], [3.667, 6.815, 21.884], [10.331, 1.559, 22.36], [9.782, 5.058, 20.053], [5.079, 8.561, 22.369], [3.665, 10.313, 21.881], [7.666, 10.308, 23.461], [8.926, 3.299, 21.876], [3.342, 6.707, 19.663], [7.669, 6.807, 23.461], [7.67, 3.304, 23.459], [0.059, 5.634, 13.924], [4.815, 8.437, 20.274], [3.708, 8.565, 23.841], [0.711, 5.125, 18.371], [7.974, 0.691, 17.867], [8.919, 6.809, 21.876], [3.605, 10.272, 19.781], [9.121, 10.37, 19.64], [1.267, 8.56, 23.888], [7.528, 4.728, 16.483], [2.416, 6.809, 23.466], [8.858, 3.126, 19.818], [6.202, 3.308, 22.068], [10.022, 3.199, 18.123], [10.009, 8.63, 20.344], [3.441, 3.359, 19.692], [0.953, 3.307, 22.068], [6.525, 5.056, 23.889], [0.955, 1.635, 18.042], [2.431, 1.421, 19.509], [4.739, 5.044, 16.252], [2.418, 3.307, 23.462], [0.198, 10.264, 18.302], [2.51, 8.733, 19.176], [0.946, 6.809, 22.075], [5.208, 10.29, 18.503], [0.944, 10.31, 22.075], [8.887, 7.038, 19.706], [2.414, 10.31, 23.465], [8.96, 8.559, 23.831], [10.146, 7.001, 18.233], [6.004, 8.259, 18.567], [3.709, 1.56, 23.837], [3.674, 3.306, 21.88], [5.997, 4.946, 17.842], [6.194, 6.81, 22.077], [1.273, 5.057, 23.888], [10.33, 8.56, 22.361], [5.085, 5.057, 22.364], [4.692, 6.762, 18.129], [10.234, 1.622, 20.141], [9.261, 3.471, 14.765], [8.916, 10.31, 21.874], [6.097, 8.398, 16.62], [7.282, 3.372, 18.598], [6.52, 8.558, 23.891], [0.106, 5.36, 16.389], [4.842, 1.654, 20.295], [1.267, 1.563, 23.89], [7.661, 1.429, 20.248], [8.704, 5.432, 14.967], [7.929, 7.389, 14.593], [3.713, 5.058, 23.833], [8.959, 1.554, 23.834], [4.258, 7.218, 15.773], [10.108, 9.428, 15.618], [7.953, 9.49, 16.204], [3.159, 9.235, 16.096], [1.932, 4.157, 14.896], [5.695, 1.492, 12.614], [8.495, 2.488, 16.391], [7.118, 6.399, 18.917], [2.6, 1.201, 16.777], [6.697, 8.7, 10.487], [4.843, 3.041, 18.06], [2.136, 3.544, 17.931], [3.509, 3.269, 16.119], [1.226, 8.363, 17.341], [7.086, 6.776, 11.986], [2.151, 4.989, 20.025], [10.471, 1.473, 16.169], [0.071, 3.889, 11.45], [0.372, 3.24, 13.418], [7.624, 0.646, 12.999]]}, "structure_after_r2SCAN": {"cell_angstrom": [10.5, 10.5, 29.0], "elements": "Si O O Si Si Si Si O O Si Si O Si O O O O O O Si O O Si O O O O Si O Si O Si O O O O O O Si O O O Si O Si O Si Si O Si O Si Si O O Si O O O O O O O Si O Si O O O O O O O O O Hf Hf Hf O O O Hf O Hf O Hf O Hf Hf Hf O O O Hf O O Hf Hf O O Hf Hf O O O Hf O O Hf O O Hf O O O O O Hf Hf O O Hf O O Hf O O Hf Hf O O O O O O O O O O O Hf O O O Yb O Gd O O O Yb O O Yb O O Gd Yb O O O O Gd Gd", "tags": "00011000001101010111011001100101111101110100111110001101111001001010101012121222221222212211211211212121112211121121212211221222211121121121112211111111111111111111", "positions_angstrom": [[0.76, 0.581, 5.802], [4.452, 4.374, 7.968], [8.65, 3.185, 6.691], [4.01, 4.488, 11.867], [9.446, 3.63, 10.337], [4.683, 7.5, 6.501], [5.706, 1.906, 5.894], [0.191, 9.733, 6.509], [2.17, 0.05, 5.15], [8.631, 1.666, 6.102], [3.123, 7.267, 11.492], [2.372, 7.079, 10.034], [9.533, 9.768, 7.651], [5.287, 7.272, 13.865], [4.379, 6.017, 5.889], [2.104, 6.538, 17.848], [1.183, 1.844, 6.727], [9.379, 1.943, 10.296], [7.148, 7.097, 9.183], [0.081, 0.356, 14.781], [5.341, 3.475, 5.63], [5.548, 10.08, 9.292], [7.094, 5.16, 11.92], [3.704, 10.429, 7.405], [3.813, 7.754, 7.857], [9.865, 1.004, 13.488], [0.751, 0.143, 11.255], [9.352, 4.511, 7.295], [2.787, 3.875, 5.991], [1.115, 5.687, 14.948], [4.206, 8.718, 5.511], [6.758, 7.656, 13.371], [10.246, 10.075, 9.05], [6.809, 9.191, 12.83], [1.657, 0.313, 14.358], [4.024, 1.197, 14.51], [7.197, 1.58, 5.352], [3.282, 5.898, 12.343], [3.572, 3.417, 9.019], [7.411, 4.895, 13.462], [8.646, 0.603, 7.344], [3.426, 4.143, 10.438], [1.56, 3.396, 6.939], [2.054, 3.38, 8.484], [3.419, 8.171, 9.349], [2.045, 6.95, 15.275], [2.254, 10.022, 11.305], [2.929, 0.242, 15.366], [3.177, 0.67, 12.015], [7.62, 7.162, 7.65], [9.89, 1.242, 5.109], [4.726, 0.668, 8.435], [4.19, 1.608, 12.859], [3.654, 3.212, 12.889], [8.622, 8.436, 7.647], [9.836, 0.347, 10.407], [7.598, 0.898, 15.027], [4.011, 1.874, 9.316], [8.041, 4.261, 10.962], [9.582, 4.357, 8.891], [0.354, 4.46, 6.66], [8.506, 10.11, 10.984], [4.675, 0.869, 5.175], [4.265, 4.461, 6.344], [4.512, 7.848, 10.654], [3.661, 10.243, 5.779], [2.782, 9.631, 9.786], [8.454, 5.859, 7.066], [2.454, 8.605, 12.18], [5.608, 1.663, 7.512], [5.571, 4.706, 11.675], [6.298, 7.531, 6.763], [4.72, 5.016, 19.821], [6.459, 1.596, 23.64], [7.897, 8.854, 18.671], [5.021, 1.595, 22.115], [6.242, 1.591, 18.626], [10.276, 5.09, 22.11], [6.133, 10.344, 21.828], [8.904, 5.089, 23.579], [3.607, 6.85, 21.635], [10.271, 1.594, 22.112], [9.747, 5.094, 19.831], [5.018, 8.596, 22.12], [3.605, 10.348, 21.632], [7.606, 10.343, 23.213], [8.865, 3.334, 21.627], [3.314, 6.742, 19.435], [7.609, 6.842, 23.213], [7.609, 3.339, 23.211], [0.001, 5.753, 13.769], [4.777, 8.483, 20.05], [3.648, 8.6, 23.592], [0.694, 5.152, 18.172], [7.964, 0.768, 17.662], [8.859, 6.844, 21.628], [3.581, 10.312, 19.541], [9.083, 10.408, 19.39], [1.207, 8.595, 23.64], [7.571, 4.755, 16.352], [2.356, 6.844, 23.217], [8.83, 3.158, 19.592], [6.142, 3.343, 21.819], [10.0, 3.227, 17.92], [9.942, 8.669, 20.11], [3.413, 3.395, 19.456], [0.892, 3.342, 21.82], [6.464, 5.091, 23.64], [0.943, 1.678, 17.855], [2.41, 1.47, 19.314], [4.773, 5.101, 16.059], [2.358, 3.342, 23.214], [0.183, 10.315, 18.099], [2.494, 8.784, 18.939], [0.885, 6.844, 21.827], [5.203, 10.331, 18.305], [0.883, 10.345, 21.826], [8.857, 7.078, 19.459], [2.354, 10.346, 23.216], [8.9, 8.594, 23.583], [10.125, 7.03, 18.017], [5.974, 8.301, 18.358], [3.649, 1.595, 23.589], [3.614, 3.341, 21.631], [6.012, 4.987, 17.646], [6.134, 6.845, 21.829], [1.212, 5.092, 23.64], [10.27, 8.595, 22.112], [5.025, 5.092, 22.116], [4.663, 6.811, 17.922], [10.192, 1.65, 19.921], [9.246, 3.51, 14.549], [8.855, 10.345, 21.626], [6.036, 8.449, 16.428], [7.236, 3.424, 18.438], [6.46, 8.594, 23.643], [0.093, 5.374, 16.215], [4.811, 1.692, 20.065], [1.207, 1.598, 23.641], [7.632, 1.46, 20.029], [8.699, 5.46, 14.804], [7.927, 7.426, 14.517], [3.653, 5.093, 23.585], [8.899, 1.589, 23.586], [4.235, 7.26, 15.629], [10.156, 9.442, 15.467], [7.926, 9.517, 15.979], [3.159, 9.266, 15.937], [1.927, 4.271, 14.724], [5.693, 1.597, 12.407], [8.504, 2.526, 16.19], [7.075, 6.456, 18.713], [2.605, 1.224, 16.633], [6.721, 8.696, 10.437], [4.828, 3.092, 17.856], [2.112, 3.576, 17.726], [3.529, 3.323, 15.871], [1.198, 8.384, 17.113], [7.131, 6.841, 11.92], [2.127, 5.014, 19.81], [10.485, 1.516, 15.978], [0.126, 3.901, 11.376], [0.445, 3.17, 13.301], [7.632, 0.754, 12.789]]}, "run_times": ["melt and quench of 2 cells with the learned potential PET-MAD, 64 runs (164 atoms): 2,868 to 4,470 s each on 4 vCPUs (AMD EPYC, Intel Xeon).", "r²SCAN relaxation in VASP, 128 runs (164 atoms): 917 to 5,126 s each on 16 vCPUs (AMD EPYC, Intel Xeon).", "HSE06 single point in VASP, 4 runs (164 atoms): 1,371 to 2,022 s each on 16 vCPUs (AMD EPYC, Intel Xeon)."]}